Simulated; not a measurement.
{"formula": "Y8ZnSe4S3", "space_group": "R-3m", "property": "relaxed structure and formation energy", "method": {"name": "r²SCAN", "program": "dft", "known_error": "On compounds other than oxides and halides in our tests, it missed measured formation enthalpies by 0.06 eV per atom and volumes by 1.6% on average. Its competing phases and elements may have used any of our builds. Put on one zero, their energies agreed within 0.13 meV per atom in nine of ten, but about one magnetic run in fifty ended in another state."}, "notes": ["A learned potential took the relaxation's first steps, and DFT finished it. No distortion of lower symmetry was looked for, except any that an order of spins or orbitals brings, so the crystal may be unstable against one.", "The hull is built from a list of measured and predicted phases of these elements, in the same method. Most of those were relaxed by a learned potential and then loosely by DFT, which in a few left the potential's cell as it was.", "In our tests the cohesive energies of 22 transition metals missed by 0.4 eV per atom on average, and a compound carries its elements' errors in proportion.", "The states at the Fermi level are averaged over about 0.1 eV.", "A label such as Y1 counts that element's sites, in the structure's order.", "Our list of phases has no other structure of this formula, so none was compared."], "structure": {"cell": {"a": 8.013, "c": 19.91}, "sites": [["Y", "6c", 0, 0, 0.2567], ["Y", "18h", 0.1677, 0.8323, 0.5887], ["Zn", "3a", 0, 0, 0], ["Se", "3b", 0, 0, 0.5], ["Se", "9d", 0.5, 0, 0.5], ["S", "9e", 0.5, 0, 0]], "relaxed_in": "r²SCAN", "before_relaxation": {"source": "a calculated one from the Alexandria database", "space_group": "R-3m", "cell": {"a": 8.025, "c": 20.002}, "sites": [["Y", "6c", 0, 0, 0.2575], ["Y", "18h", 0.1661, 0.8339, 0.5885], ["Zn", "3a", 0, 0, 0], ["Se", "3b", 0, 0, 0.5], ["Se", "9d", 0.5, 0, 0.5], ["S", "9e", 0.5, 0, 0]]}}, "values": {"formation_energy_eV_per_atom": -1.924, "energy_above_hull_meV_per_atom": 9, "cohesive_energy_eV_per_atom": 5.26, "band_gap_eV": 0.0, "states_at_fermi_level_per_eV_per_atom": 0.49, "unenhanced_sommerfeld_coefficient_mJ_per_K2_per_mol_of_atoms": 1.14, "density_g_per_cm3": 5.35, "volume_Å3_per_atom": 23.07, "magnetic_order": "none", "dimensions_of_bonding": 3, "is_polar": false, "nearest_neighbours_Å": {"Y–S": 2.77, "Y–Zn": 2.77, "Y–Se": 2.9}, "neighbours": {"Y1": "3 S at 2.77 Å and 3 Se at 2.93 Å [YS₃Se₃ octahedron, angles 86 to 93°]", "Y2": "1 Zn at 2.77 Å, 2 S at 2.79 Å and 3 Se (2 at 2.90 and 1 at 2.92 Å)", "Zn": "6 Y at 2.77 Å [octahedron]", "Se1": "6 Y at 2.92 Å", "Se2": "6 Y (4 at 2.90 and 2 at 2.93 Å)", "S": "6 Y (2 at 2.77 and 4 at 2.79 Å)"}, "shortest_distances_of_other_pairs_Å": {"Y–Y": 3.86}, "lowest_mixture_of_other_formulas": [{"formula": "Y6ZnSe5", "space_group": "C2/m", "share_of_atoms": 0.6, "formation_energy_eV_per_atom": -1.788, "structure_is_from": "Alexandria"}, {"formula": "YS", "space_group": "Fm-3m", "share_of_atoms": 0.25, "formation_energy_eV_per_atom": -2.264, "structure_is_from": "the Materials Project"}, {"formula": "Y6ZnS5", "space_group": "C2/m", "share_of_atoms": 0.15, "formation_energy_eV_per_atom": -1.964, "structure_is_from": "Alexandria"}], "energy_above_that_mixture_meV_per_atom": 9}, "notes_on_the_results": {"notes": ["Through its 3 Se and 3 S, Y1 shares edges with 12 Y, and corners with 6 Y (Y–S/Se–Y 180°). Through its 3 Se and 2 S, Y2 shares edges with 8 Y, and corners with 9 Y (Y–S/Se–Y 87 to 180°). That count leaves out Zn.", "The formation energy is relative to hcp Y (ferromagnetic in r²SCAN, unlike the real metal; the moments lower that metal by about 40 meV per Y atom), hcp Zn, trigonal Se and orthorhombic S₈.", "No lower state came from starting with parallel spins."]}, "run_times": {"relaxation_and_ground_state": ["The learned potential PET-MAD, first guess at the structure, which DFT may not use (16 atoms): 10 s on 4 vCPUs (AMD EPYC).", "r²SCAN single point, 2 runs (16 atoms): 17 s (108 k-points, light settings) and 20 s (3×3×3 k-mesh, spin-polarised) on 4 vCPUs (AMD EPYC).", "r²SCAN single point, 3 runs (16 atoms): from 10 s (108 k-points, spin-polarised, light settings) to 20 s (700 k-points) on 16 vCPUs (AMD EPYC), summing to 41 s.", "r²SCAN relaxation (16 atoms, 5×5×5 k-mesh, 5 steps): 16 s on 16 vCPUs (AMD EPYC).", "r²SCAN single point with band energies (16 atoms, 5×5×5 k-mesh, bands at 65 k-points): 15 s on 16 vCPUs (AMD EPYC).", "Together these used 22 vCPU-minutes."]}}